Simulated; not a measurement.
{"formula": "RbPb2Br5", "space_group": "I4/mcm", "property": "band gap", "method": {"name": "HSE06, without phonons or spin–orbit coupling, but for the values that name the coupling", "program": "dft", "known_error": "In our tests on ten halides of Tl or Pb, HSE06 without spin–orbit coupling missed the measured gap by 0.3 eV on average, either way."}, "notes": ["HSE06's band edges were sought on its k-mesh, at points where the ground state's bands lie at or near their edges, and where its own levels pointed to a narrower gap. So a place that symmetry doesn't fix is usually taken from those bands, and is only rough.", "The change that spin–orbit coupling makes to the gap is from HSE06 made self-consistent with it.", "In our tests on five halides of Tl or Pb, HSE06's gap with the coupling was 0.4 to 1.0 eV narrower than the measured one.", "Coordinates of k are in the reciprocal axes of the conventional cell."], "structure": {"cell": {"a": 8.394, "c": 14.41}, "sites": [["Rb", "4a", 0, 0, 0.25], ["Pb", "8h", 0.1633, 0.6633, 0], ["Br", "4c", 0, 0, 0], ["Br", "16l", 0.1549, 0.6549, 0.3629]], "relaxed_in": "r²SCAN+rVV10", "starting_structure": "a measured one from the Crystallography Open Database"}, "values": {"band_gap_eV": 3.82, "gap_type": "indirect", "valence_top_at": "near k = (0.56, 0, 0.03)", "conduction_bottom_at": "zone-boundary point k = (0, 0, 1)", "least_direct_gap_eV": 3.96, "least_direct_gap_at": "zone-boundary point k = (0, 0, 1)", "band_gap_with_spin_orbit_eV": 3.22, "least_direct_gap_with_spin_orbit_eV": 3.34}, "measured": ["The measured optical gap is 3.51 eV, at an unstated temperature, by optical absorption, on a powder, taken here to be of the form with space group I4/mcm (Pradhan et al., Chemical Science, 2022).", "A measured optical gap includes the effect of vibrations, which usually narrow it, by as much as 1 eV in the widest gaps. The exciton's binding lowers it too, and only some calculations include that. It can lie above a calculated one where the gap is indirect or forbidden, or where it is read from a Tauc plot, which depends on the kind of transition that is assumed.", "Measured: optical gap 3.51 eV (tetragonal layered, powder, optical absorption spectroscopy).", "Measured: optical gap 3.36 eV (tetragonal (NH4)Pb2Br5 type, powder, 300 K, diffuse reflectance UV-Vis).", "Measured: optical gap 3.47 eV (polarized optical absorption edge)."], "ground_state": {"method": "r²SCAN+rVV10", "program": "dft", "energy_above_hull_meV_per_atom": 0, "band_gap_eV": 3.35, "band_gap_with_spin_orbit_eV": 2.75, "magnetic_order": "none"}, "run_times": {"this_property": ["HSE06 single point with band energies, 2 runs (16 atoms): 15 s (2×2×2 k-mesh, bands at 1 k-point) and 33 s (16 k-points, bands at 3 k-points) on 16 vCPUs (AMD EPYC).", "HSE06+SOC single point with band energies (16 atoms, 2×2×2 k-mesh, bands at 1 k-point): 65 s on 32 vCPUs (AMD EPYC).", "Together these used 47 vCPU-minutes."]}}